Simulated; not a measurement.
{"step": "SiBr3N(CH3)2* → SiBr2N(CH3)2* + Br*", "face": "TaSi₂(10-12)", "about": "Part of a network of reactions for the thermal atomic layer deposition of TaSi2 on itself. The slab was cut from the crystal at rev-vdW-DF2's lattice (a = 4.800, c = 6.586 Å), and is 7.6 Å thick, with its lowest 52% of atoms held and Si outermost. In rev-vdW-DF2 it had the lowest surface energy of 24 endings of 6 low-index faces that aren't polar, each in its smallest cell, at chemical potentials midway between those of the film's equilibria with its two neighbouring solids. In rev-vdW-DF2's tests of this slab with Cl, CO and an adatom, a finer k-mesh than the energies' moved an energy of adsorption by up to 0.009 eV (0.6%), a wider cell (where the site was the same) by 0.01 eV (0.7%), and more held layers by 0.06 eV (3.8%), where the percentages are of those energies' mean size.", "method": "Plane-wave PAW DFT in our DFT code. rev-vdW-DF2 made the structures and vibrations, from starts that learned potentials proposed, and r²SCAN+rVV10, optB88-vdW and RPBE are single points on those structures. optB88-vdW is close kin to rev-vdW-DF2, so their agreement shows little, and RPBE has no dispersion, so it binds large fragments too weakly. A star marks what is adsorbed. Each fragment is alone in its cell on a clean face, where a film that grows is crowded and rough. Energies are electronic, with no zero-point energy unless they say so. The slab is Ta27Si60, with its lowest 45 atoms held, in a cell of 1.53 nm² by 27.5 Å, with a dipole correction. Its k-mesh is 2×2 shifted for structures and 3×3 shifted for energies, which are extrapolated from a Gaussian smearing of 0.2 eV. Each energy had a search for lower electronic states. rev-vdW-DF2's also tested for a magnet, and the other methods have spin only where it found one. Wavenumbers are with the slab held still, so by the reduced mass the stretch of a bond to one of its atoms is too low, by up to about half where that atom is much the lighter. Reactants and products are each at their lowest found, and apart, from runs that aren't among those timed here. For a metal complex that any cycle doses, a whole silane, H2, O2, O3 and N2O, that is only among the forms in which it lands from the gas. Free molecules and solids were relaxed in rev-vdW-DF2 too, in cells and meshes of their own, and each method has one cutoff for them and the slab. Atoms count as bonded within 1.22 times the sum of their covalent radii plus 0.1 Å, and hollows of different stacking aren't told apart.", "search": "The learned potential PET-MAD began 18 scans and 40 guesses with the bonds half made, and refined the lowest, which it also tried at 24 other places. Another learned potential climbed from 32 copies of the lowest tops. DFT tried 4 of the lowest paths, and a lower one may exist. Moves between sites and conformers are taken to be faster than the step. One calculator jumped between all these structures, which is the likely cause of any warning on its trajectory's energy.", "known_errors": ["Against 15 barriers of small molecules on Ru, Rh, Ir and NiAl, derived from measurements (three are those of functionals that match molecular beams, one of them RPBE), the mean absolute error was 0.41 eV (46% of the mean size) in rev-vdW-DF2, 0.50 (55%) in r²SCAN+rVV10, 0.35 (39%) in optB88-vdW and 0.16 (18%) in RPBE. On average rev-vdW-DF2 put the 7 from the gas 0.56 eV (77%) too low, the 5 splittings on the surface 0.29 eV (31%) too low and the 3 recombinations 0.28 eV (22%) too high. In rev-vdW-DF2, 29 differences between them of over 0.2 eV (0.87 on average) were 58% off, and 86% had the right sign. So rev-vdW-DF2 missed our pass mark (0.2 eV and 25%, with differences under 50% off and 85% right in sign). RPBE met it. Trends between faces are barely tested. No measured case had a halogen, a precursor or a large ligand, or was on Mo or a silicide.", "A random 162 steps were searched again on PET-MAD alone, about three times as hard and from another seed. In rev-vdW-DF2 its top was over 0.1 eV lower (about 14% of a typical barrier) in 24, and that much higher in 11. Only 10 of the lower ones were converged saddles that lead to the products, and those were at most 0.5 eV lower.", "As a test of the program alone, VASP made r²SCAN+rVV10 single points on the same structures for 1099 steps of smaller fragments without spin. Its barriers differed from our DFT code's by a mean 0.004 eV (0.6% of their mean size), and by at most 0.03."], "outcome": "The top is a saddle that was converged on DFT's forces, with a negative curvature along its mode. DFT relaxations from its two sides gave the structures before and after it. Those could stop at 0.05 eV/Å, so either may be a shelf and no true minimum.", "top_above_the_reactants_eV": {"rev-vdW-DF2": 0.37, "r²SCAN+rVV10": 0.55, "optB88-vdW": 0.45, "RPBE": 0.73, "range": "0.36 eV, 69% of their mean size (0.18 eV without RPBE)"}, "top_above_the_free_molecule_eV": {"rev-vdW-DF2": -0.43, "r²SCAN+rVV10": -0.26, "optB88-vdW": -0.47, "RPBE": 1.14, "range": "1.61 eV, 280% of their mean size (0.21 eV without RPBE)", "signs": "differ, but only by RPBE's"}, "reaction_energy_eV": {"rev-vdW-DF2": -1.61, "r²SCAN+rVV10": -1.73, "optB88-vdW": -1.46, "RPBE": -1.21, "range": "0.52 eV, 35% of their mean size (0.27 eV without RPBE)", "signs": "agree"}, "rates": {"about": "By transition-state theory, at kT/h over the highest in free energy of the top and the two sides, with no tunnelling, diffusion or count of equivalent paths. Where two fragments meet, a constant is per site, and is to be multiplied by both coverages. The adsorbate's atoms vibrate harmonically on a rigid slab, with imaginary modes and those under 50 cm⁻¹ raised to that, which understates the entropy of what is loosely bound.", "°C": [200, 300, 400], "forward": {"rev-vdW-DF2_zero_point_change_to_the_top_eV": -0.02, "rev-vdW-DF2_prefactor_over_the_top_at_300_°C_per_s": "1.2e+12", "log10_rate_constant_per_s": {"rev-vdW-DF2": [8.3, 9.0, 9.5], "r²SCAN+rVV10": [6.3, 7.4, 8.1], "optB88-vdW": [7.4, 8.3, 8.8], "RPBE": [4.5, 5.8, 6.8], "range": [3.8, 3.2, 2.7], "range_without_RPBE": [2.0, 1.6, 1.4]}}, "backward": {"rev-vdW-DF2_zero_point_change_to_the_top_eV": -0.02, "rev-vdW-DF2_prefactor_over_the_top_at_300_°C_per_s": "6.6e+12", "log10_rate_constant_per_s": {"rev-vdW-DF2": [-8.1, -4.4, -1.8], "r²SCAN+rVV10": [-11.3, -7.0, -4.1], "optB88-vdW": [-7.4, -3.8, -1.3], "RPBE": [-7.6, -4.0, -1.5], "range": [3.9, 3.2, 2.8], "range_without_RPBE": [3.9, 3.2, 2.8]}}, "from_the_gas": {"about": "Of an ideal gas that is trapped at every collision, and then either leaves or takes this step, on 15 sites a nm².", "collisions_per_site_and_s_at_10_Pa": [4600.0, 4200.0, 3800.0], "log10_chance_per_collision": {"rev-vdW-DF2": [-2.3, -2.9, -3.3], "r²SCAN+rVV10": [-4.1, -4.4, -4.6], "optB88-vdW": [-1.9, -2.6, -3.0], "RPBE": [-19.0, -16.7, -15.1], "range": [17.1, 14.1, 12.1], "range_without_RPBE": [2.2, 1.8, 1.6]}}}, "in_rev-vdW-DF2": {"apart": {"SiBr3N(CH3)2*": "no bond to the slab", "Br*": "Br to 1 Si and 1 Ta", "SiBr2N(CH3)2*": "N to 1 Si; Si to 1 Si and 1 Ta"}, "along_the_path": {"before": {"eV_against_the_top_on_the_structures_mesh": -0.3, "parting_Si10–Br11_Å": 2.21, "bonded": "no bond to the slab"}, "top": {"eV_against_the_top_on_the_structures_mesh": 0.0, "parting_Si10–Br11_Å": 2.59, "bonded": "N to 1 Si; Br to 1 Si and 1 Ta"}, "after": {"eV_against_the_top_on_the_structures_mesh": -1.01, "parting_Si10–Br11_Å": 3.21, "bonded": "N to 1 Si; Si to 1 Si and 1 Ta; Br to 1 Si and 1 Ta"}}, "at_the_top": {"bonds_to_the_slab_Å": {"N5–Si(s)": [2.09], "Br11–Si(s)": [2.69], "Br11–Ta(s)": [2.75]}, "own_bonds_Å": {"C1–N5": 1.5, "N5–C6": 1.5, "N5–Si10": 1.9, "Si10–Br11": 2.59, "Si10–Br12": 2.28, "Si10–Br13": 2.26}, "bader_charge_e": -0.54, "bader_charges_e": {"C1": 0.25, "N5": -1.44, "C6": 0.26, "Si10": 1.83, "Br11": -0.43, "Br12": -0.6, "Br13": -0.62}, "work_function_eV": {"clean": 4.94, "with_it": 4.6}, "d_band_centre_of_the_bonded_atoms_when_clean_eV": 0.62, "largest_move_of_a_slab_atom_Å": 0.39, "wavenumbers_cm-1": "67i 24 33 39 54 65 75 102 118 133 172 197 218 257 267 301 352 375 420 459 518 843 977 1068 1082 1135 1192 1378 1404 1418 1429 1436 1448 2931 2934 3004 3004 3032 3041", "structure_Å": "C1 0.00 0.00 2.46; H2 0.11 -0.20 3.54; H3 0.39 -0.86 1.89; H4 -1.06 0.14 2.22; N5 0.78 1.22 2.09; C6 2.22 0.95 2.38; H7 2.55 0.10 1.77; H8 2.35 0.71 3.45; H9 2.83 1.83 2.13; Si10 0.10 2.69 3.09; Br11 -2.18 2.85 1.88; Br12 0.31 2.02 5.26; Br13 1.60 4.35 2.74; Si(s) 0.49 1.63 0.06; Ta(s) -1.42 3.26 -0.73; Si(s) -3.85 2.07 -0.07"}}, "notes": ["SiBr3N(CH3)2* is taken as it lands from the gas, with no full bond from its Si to the slab. A form with one may be much lower, and may be the one in which it lands on another face.", "In RPBE the reactant lies above the free molecule at this structure, so that method's rates here mean little."], "run_times": ["a search for a fragment's poses with the learned potential PET-MAD (100 atoms): 1,297 s on 16 vCPUs (Intel Xeon).", "a search for a step's saddles with the learned potential PET-MAD (100 atoms): 2,262 s on 16 vCPUs (AMD EPYC).", "rev-vdW-DF2 search for a saddle and its ends in our DFT code, with the learned potential PET-MAD choosing the steps, 2 runs (100 atoms): 994 to 1,469 s each on 16 vCPUs (AMD EPYC, Intel Xeon).", "rev-vdW-DF2 relaxation of a slab in our DFT code (87 atoms): 36 s on 16 vCPUs (AMD EPYC).", "rev-vdW-DF2 single point on a slab in our DFT code, with a search for lower electronic states, 3 runs (87 to 100 atoms): 43 to 759 s each on 16 vCPUs (AMD EPYC).", "r²SCAN+rVV10 single point on a slab in our DFT code, with a search for lower electronic states, 2 runs (87 to 100 atoms): 309 to 1,828 s each on 16 vCPUs (AMD EPYC, Intel Xeon).", "optB88-vdW single point on a slab in our DFT code, with a search for lower electronic states, 2 runs (87 to 100 atoms): 95 to 106 s each on 16 vCPUs (AMD EPYC).", "RPBE single point on a slab in our DFT code, with a search for lower electronic states, 2 runs (87 to 100 atoms): 67 to 275 s each on 16 vCPUs (AMD EPYC, Intel Xeon).", "searches for saddles and their ends with a learned potential, and not DFT (100 atoms): 24 s on one shared H100.", "rev-vdW-DF2 force constants of an adsorbate by finite differences in our DFT code, 3 runs (100 atoms): 936 to 1,549 s each on 16 vCPUs (AMD EPYC, Intel Xeon)."]}